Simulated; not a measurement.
{"formula": "Nb2Co21B6", "space_group": "Fm-3m", "property": "Bader charges", "method": {"name": "r²SCAN, with Bader's analysis of the density", "program": "our DFT code", "known_error": "In our tests on over 100 crystals, our DFT code's and VASP's mean charges of an element differed by 0.01 e in the median, and by about 0.3 e at most, in perchlorates, where our DFT code's match a calculation with all the electrons."}, "notes": ["Sites are numbered by element in the order of the structure's list, and are given only where an element's atoms differ by 0.05 e or more.", "A Bader charge is not an oxidation state: in a salt it's usually smaller, and in an alloy it also counts how the atoms share the space.", "Our own script averages the atoms' charges, and gives any maximum of the density on a bond between two like atoms of a non-metal or metalloid to those atoms.", "Electrons between the atoms, as in an electride, count as an atom's unless the density has a maximum there.", "The remaining notes are on the crystal's structure and ground state.", "r²SCAN puts the magnetic metals Cr, Fe and Co too low in energy beside many of their compounds, so one that has been made can seem unstable, most of all where that element is among its competing phases.", "r²SCAN can give a metal moments that are too large, or that the real one lacks, and can choose the wrong order."], "structure": {"cell": {"a": 10.455}, "sites": [["Nb", "8c", 0.25, 0.25, 0.25], ["Co", "4a", 0, 0, 0], ["Co", "32f", 0.3834, 0.3834, 0.3834], ["Co", "48h", 0, 0.1713, 0.1713], ["B", "24e", 0.2743, 0, 0]], "relaxed_in": "r²SCAN", "starting_structure": "a calculated one from the Materials Project"}, "values": {"mean_charges_e": {"Nb": 1.32, "Co": 0.01, "B": -0.47}, "charges_of_unlike_sites_e": {"Co1": 0.29, "Co2": -0.05, "Co3": 0.03}, "mean_basin_volumes_Å3": {"Nb": 12.3, "Co": 10.3, "B": 7.4}}, "ground_state": {"method": "r²SCAN", "program": "our DFT code", "energy_above_hull_meV_per_atom": 22, "magnetic_order": "ferromagnetic"}, "run_times": {"this_property": ["Our DFT code, r²SCAN single point with Bader charges (29 atoms, 7×7×7 k-mesh, spin-polarised): 6.7 min on 16 vCPUs (AMD EPYC)."]}}